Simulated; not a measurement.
{"property": "core-level binding energies and their shifts (XPS)", "surface": "bare wurtzite ZnO(10-10)", "species": "What this step leaves on the surface.", "step": "Further dissociation, on bare wurtzite ZnO(10-10): first Si₂Cl₆ dissociates at its bond to SiCl₃; and in this step the fragment gives Cl to the face", "equation": "SiCl₃* → SiCl₂* + Cl*", "notation": "A star marks what is bound to the surface. SiCl₃ is trichlorosilyl.", "molecules": ["Si₂Cl₆, hexachlorodisilane (HCDS)"], "structure_from": "r²SCAN+rVV10 in our DFT code relaxed it, after a search with a learned potential. In that functional the step's energy is -0.72 eV, where a negative one is downhill. That doesn't show that the step occurs, and the product may have lower forms.", "series": ["Core levels after a step on several surfaces: first Si₂Cl₆ dissociates at its bond to SiCl₃; and in this step the fragment gives Cl to the face, changing the surface"], "slab": "The slab was cut from the bulk crystal, with 4 bilayers, of which the lowest 2 are held. Its back is bare and relaxed. Here its cell has 64 Zn, 64 O, 2 Si and 6 Cl in all, on 1.34 nm², which makes 0.75 of the added species per nm².", "definition": "A binding energy is the energy that takes one electron out of that atom's core shell, with the other electrons relaxed and the nuclei held, as in the main line of an X-ray photoelectron spectrum (XPS). It counts from the clean face's vacuum level, with the substrate's own lines held where they are on the clean face, as spectra are aligned in practice. A measured spectrum counts from the sample's Fermi level, and so lies several eV lower, so it's the distances between the lines here, the substrate's included, that compare with one. A shift is this line less the other, so that a positive one is a higher binding energy. Its initial-state part is the change in the depth of the shell's Kohn–Sham level without a hole, and its final-state part is the rest, which is negative where the hole is better screened. Satellites, multiplets and vibrations are left out.", "method": "Plane-wave PAW DFT in VASP 6.6.1, in r²SCAN, HSE06 and PBEsol, all on that one structure, with a cutoff of 450 eV, real-space projectors, Gaussian smearing of 0.05 eV, the Γ point, and the Coulomb kernel cut off across the vacuum. The PAW files are Zn, O, Si_GW and Cl_GW. Each energy is the difference of two self-consistent total energies, with and without the hole (ΔSCF). The hole is spherical and has no spin, and the rest of the core is frozen. The runs have no spin. The electron leaves the slab. Our own classical correction turns the thin slab, with a hole in every cell, into a thick solid with one hole. It treats the hole as a charge in a layered dielectric (after Komsa and Pasquarello, Phys. Rev. Lett. 110, 095505, 2013), whose permittivity is the slab's own answer to a field in r²SCAN. With a hole the bands' fillings are held, with few or no empty bands, so VASP's warnings of too few bands and of their order are expected. The energy is minimised until a step gains under 3 meV, or for at most 16 steps (twice, if those still gain over 30), in PBEsol from the ground state's orbitals, and then in each other functional from the last one's. That aims at the state which grows out of the ground state, though where the hole pulls an empty level down, electrons can drift into it. Charges are Bader's, from critic2, and count the hole's own. They're only a rough guide to a shift, since a hole makes its atom's basin swell, and the border between two atoms of one element moves easily. So a species' gain of Bader electrons overstates what the hole draws from the slab, most of all where its atom is bonded to the surface. A bond here is a distance within about 0.4 Å of the sum of two covalent radii.", "scale": "The calculation gives only differences, so each functional is made to match one measured line of each element, which no shift depends on: Si 2p3/2 at 107.1 eV in SiH4 gas (our estimate from the 107.3 eV that Ozaki et al., 2016 give for Si 2p, which we take for the doublet's centre); Cl 2p3/2 at 207.39 eV in HCl gas (as given by Beach, 1985); Zn 2p3/2 at 1021.8 eV from the Fermi level in zinc (as given by the X-Ray Data Booklet), with HSE06 made to match r²SCAN on ZnMe2 gas instead; O 1s at 539.9 eV in H2O gas (as given by Ozaki et al., 2016). ", "known_errors": "Our lab check was on OH, water and small molecules on oxides, half of them on TiO₂. r²SCAN missed 14 measured shifts between two lines of one element in one sample by 0.30 eV on average, or 11% of their mean size (HSE06 by 0.31 eV and PBEsol by 0.29 eV), and by 1.1 at most, and had the right sign in 14 of the 14 of 0.2 eV or more. It missed 4 distances between lines of unlike elements by 0.34 eV on average, or 0.16% (HSE06 by 0.26 eV and PBEsol by 0.53 eV), and by 0.5 at most. That met our own marks. It had no case like this one, with such a species on this sort of substrate, so these values' errors may be larger. The scale of Zn is set in a metallic crystal, and carries over to other materials less well. On such scales r²SCAN's binding energies of gases were off from measurements by -0.1 to +0.1 eV for Sn, -1.2 to -0.3 eV for Ti, -1.1 to -0.3 eV for Cr, +0.3 to +0.4 eV for Fe and +0.2 to +0.9 eV for Co (at most 0.3%), and no other element was tested. A distance between such a line and another element's has that error too, and shifts between like compounds should be surer. On the molecules by which we chose the PAW files, r²SCAN's shifts differed on average from those of all-electron PySCF, whose whole core relaxes, by 0.18 eV for Si (7%; 6 molecules; 0.11 eV in the final-state part alone), 0.09 eV for Cl (3%; 7 molecules; 0.03 eV in the final-state part alone), 0.14 eV for Zn (6%; 3 molecules; 0.29 eV in the final-state part alone) and 0.03 eV for O (2%; 8 molecules; 0.05 eV in the final-state part alone). In tests on a few insulators and semiconductors, a line moved by 0.03 eV on average and 0.16 at most with the holes twice as far apart, at the same coverage (21 holes, in PBEsol); by 0.03 eV on average and 0.10 at most with a thicker slab (9 holes, in PBEsol); by 0.01 eV on average and 0.08 at most with a finer k-mesh (15 holes, in PBEsol); by 0.03 eV on average and 0.13 at most with a cutoff of 600 eV and exact projectors (9 holes, in r²SCAN). Between our thin slabs of one compound, the distance of the substrate's own lines from each other varies by up to about 0.4 eV (0.7 in SrTiO₃). No shift of a surface species from a free molecule was checked against measurements, and such a one also has the error of the face's vacuum level. The lines are for this coverage, and include the field of the species in the other cells. In three PBEsol tests outside metals, a quarter of the coverage moved a line by 0.14 to 0.37 eV, or 14 to 27% of the species' change to the vacuum level. A line also depends on its structure: bonds 0.02 Å shorter moved one molecule's Hf 4f by 0.22 eV.", "not_calculated": "The lines of 2 further sorts of atom in or beside the species.", "substrate": {"about": "Its own lines are of a hole on one atom near the clean slab's middle, which is only 5 Å under its outermost atoms, moved by their initial-state shifts to the mean of that element's atoms there.", "binding_energy_eV": {"Zn 2p3/2": {"r²SCAN": 1026.1, "HSE06": 1026.16, "PBEsol": 1026.03}, "O 1s": {"r²SCAN": 535.47, "HSE06": 535.37, "PBEsol": 535.62}}, "electronic_permittivity_in_the_slab's_middle_in_r²SCAN": 4.6, "change_of_the_vacuum_level_from_the_clean_face's_in_r²SCAN_eV": 0.53}, "lines": [{"line": "Si 2p3/2", "atom": "Si1", "which_is": "Si in Cl2Si, bonded to 2 Cl, and to 2 O of the surface", "atoms_like_it_with_itself": 1, "bond_lengths_ang": {"Cl": [2.06, 2.09], "surface O": [1.58, 1.63]}, "height_over_the_clean_face's_outermost_heavy_atom_ang": 1.2, "binding_energy_eV": {"r²SCAN": 108.05, "HSE06": 108.13, "PBEsol": 107.79}, "shifts": [{"from": "free Si2Cl6's Si bonded to 3 Cl and Si", "eV": {"r²SCAN": -1.13, "HSE06": -1.16, "PBEsol": -1.26}, "initial-state_part_in_r²SCAN_eV": -0.4, "final-state_part_in_r²SCAN_eV": -0.73}], "in_r²SCAN": {"bader_charge_without_and_with_the_hole_e": [3.04, 2.84], "species'_gain_of_bader_electrons_with_the_hole": 0.47, "correction_for_the_hole's_images_already_included_eV": 2.61}}, {"line": "Cl 2p3/2", "atom": "Cl2", "which_is": "Cl, bonded to 2 Zn of the surface", "atoms_like_it_with_itself": 1, "bond_lengths_ang": {"surface Zn": [2.33, 2.36]}, "height_over_the_clean_face's_outermost_heavy_atom_ang": 1.8, "binding_energy_eV": {"r²SCAN": 203.41, "HSE06": 203.35, "PBEsol": 203.47}, "shifts": [{"from": "free Si2Cl6's Cl bonded to Si", "eV": {"r²SCAN": -3.05, "HSE06": -3.12, "PBEsol": -2.95}, "initial-state_part_in_r²SCAN_eV": -1.55, "final-state_part_in_r²SCAN_eV": -1.5}], "in_r²SCAN": {"bader_charge_without_and_with_the_hole_e": [-0.6, 0.07], "species'_gain_of_bader_electrons_with_the_hole": 0.28, "correction_for_the_hole's_images_already_included_eV": 2.61}}, {"line": "Si 2p3/2", "atom": "Si3", "which_is": "Si in Cl3Si, bonded to 3 Cl, and to Zn of the surface", "atoms_like_it_with_itself": 1, "bond_lengths_ang": {"Cl": [2.05, 2.05, 2.18], "surface Zn": [2.34]}, "height_over_the_clean_face's_outermost_heavy_atom_ang": 2.4, "binding_energy_eV": {"r²SCAN": 107.07, "HSE06": 107.12, "PBEsol": 107.01}, "shifts": [{"from": "free Si2Cl6's Si bonded to 3 Cl and Si", "eV": {"r²SCAN": -2.12, "HSE06": -2.17, "PBEsol": -2.04}, "initial-state_part_in_r²SCAN_eV": -0.99, "final-state_part_in_r²SCAN_eV": -1.13}], "in_r²SCAN": {"bader_charge_without_and_with_the_hole_e": [1.91, 1.45], "species'_gain_of_bader_electrons_with_the_hole": 0.44, "correction_for_the_hole's_images_already_included_eV": 2.79}}, {"line": "Cl 2p3/2", "atom": "Cl4", "which_is": "Cl in Cl3Si, bonded to Si, and to Zn of the surface", "atoms_like_it_with_itself": 1, "bond_lengths_ang": {"Si": [2.18], "surface Zn": [2.4]}, "height_over_the_clean_face's_outermost_heavy_atom_ang": 2.2, "binding_energy_eV": {"r²SCAN": 204.64, "HSE06": 204.59, "PBEsol": 204.63}, "shifts": [{"from": "free Si2Cl6's Cl bonded to Si", "eV": {"r²SCAN": -1.82, "HSE06": -1.88, "PBEsol": -1.79}, "initial-state_part_in_r²SCAN_eV": -0.36, "final-state_part_in_r²SCAN_eV": -1.46}], "in_r²SCAN": {"bader_charge_without_and_with_the_hole_e": [-0.69, -0.01], "species'_gain_of_bader_electrons_with_the_hole": 0.27, "correction_for_the_hole's_images_already_included_eV": 2.74}}, {"line": "Cl 2p3/2", "atom": "Cl5", "which_is": "Cl in Cl2Si, bonded to Si", "atoms_like_it_with_itself": 2, "bond_lengths_ang": {"Si": [2.06]}, "height_over_the_clean_face's_outermost_heavy_atom_ang": 2.4, "binding_energy_eV": {"r²SCAN": 205.55, "HSE06": 205.58, "PBEsol": 205.45}, "shifts": [{"from": "free Si2Cl6's Cl bonded to Si", "eV": {"r²SCAN": -0.91, "HSE06": -0.89, "PBEsol": -0.97}, "initial-state_part_in_r²SCAN_eV": 0.25, "final-state_part_in_r²SCAN_eV": -1.16}], "in_r²SCAN": {"bader_charge_without_and_with_the_hole_e": [-0.73, 0.0], "species'_gain_of_bader_electrons_with_the_hole": 0.19, "range_of_the_like_atoms'_initial-state_shifts_from_this_one_eV": [0.0, 0.13], "correction_for_the_hole's_images_already_included_eV": 2.71}}, {"line": "Cl 2p3/2", "atom": "Cl6", "which_is": "Cl in Cl3Si, bonded to Si", "atoms_like_it_with_itself": 2, "bond_lengths_ang": {"Si": [2.05]}, "height_over_the_clean_face's_outermost_heavy_atom_ang": 3.4, "binding_energy_eV": {"r²SCAN": 204.35, "HSE06": 204.29, "PBEsol": 204.34}, "shifts": [{"from": "free Si2Cl6's Cl bonded to Si", "eV": {"r²SCAN": -2.11, "HSE06": -2.18, "PBEsol": -2.08}, "initial-state_part_in_r²SCAN_eV": -1.0, "final-state_part_in_r²SCAN_eV": -1.11}], "in_r²SCAN": {"bader_charge_without_and_with_the_hole_e": [-0.74, 0.01], "species'_gain_of_bader_electrons_with_the_hole": 0.29, "correction_for_the_hole's_images_already_included_eV": 2.87}}, {"line": "Zn 2p3/2", "atom": "Zn7", "which_is": "surface Zn bonded to 3 O, and to Cl of the species", "atoms_like_it_with_itself": 3, "bond_lengths_ang": {"O": [1.87, 2.01, 2.06], "species Cl": [2.36]}, "height_over_the_clean_face's_outermost_heavy_atom_ang": 0.0, "binding_energy_eV": {"r²SCAN": 1026.36, "HSE06": 1026.4, "PBEsol": 1026.28}, "shifts": [{"from": "the substrate's own line", "eV": {"r²SCAN": 0.25, "HSE06": 0.23, "PBEsol": 0.25}, "initial-state_part_in_r²SCAN_eV": 0.17, "final-state_part_in_r²SCAN_eV": 0.08}], "in_r²SCAN": {"bader_charge_without_and_with_the_hole_e": [1.25, 1.81], "range_of_the_like_atoms'_initial-state_shifts_from_this_one_eV": [-0.03, 0.22], "correction_for_the_hole's_images_already_included_eV": 2.49}}, {"line": "O 1s", "atom": "O8", "which_is": "surface O bonded to 2 Zn, and to Si of the species", "atoms_like_it_with_itself": 1, "bond_lengths_ang": {"Zn": [2.01, 2.01], "species Si": [1.63]}, "height_over_the_clean_face's_outermost_heavy_atom_ang": -0.1, "binding_energy_eV": {"r²SCAN": 536.79, "HSE06": 536.76, "PBEsol": 536.8}, "shifts": [{"from": "the substrate's own line", "eV": {"r²SCAN": 1.32, "HSE06": 1.39, "PBEsol": 1.18}, "initial-state_part_in_r²SCAN_eV": 0.7, "final-state_part_in_r²SCAN_eV": 0.62}], "in_r²SCAN": {"bader_charge_without_and_with_the_hole_e": [-1.49, -0.9], "correction_for_the_hole's_images_already_included_eV": 2.53}}, {"line": "Zn 2p3/2", "atom": "Zn9", "which_is": "surface Zn bonded to 3 O, and to Si of the species", "atoms_like_it_with_itself": 1, "bond_lengths_ang": {"O": [1.98, 1.99, 2.19], "species Si": [2.34]}, "height_over_the_clean_face's_outermost_heavy_atom_ang": 0.3, "binding_energy_eV": {"r²SCAN": 1026.6, "HSE06": 1026.62, "PBEsol": 1026.54}, "shifts": [{"from": "the substrate's own line", "eV": {"r²SCAN": 0.5, "HSE06": 0.45, "PBEsol": 0.51}, "initial-state_part_in_r²SCAN_eV": 0.86, "final-state_part_in_r²SCAN_eV": -0.36}], "in_r²SCAN": {"bader_charge_without_and_with_the_hole_e": [0.96, 1.43], "correction_for_the_hole's_images_already_included_eV": 2.58}}, {"line": "O 1s", "atom": "O10", "which_is": "surface O bonded to Zn, and to Si of the species", "atoms_like_it_with_itself": 1, "bond_lengths_ang": {"Zn": [1.94], "species Si": [1.58]}, "height_over_the_clean_face's_outermost_heavy_atom_ang": 0.6, "binding_energy_eV": {"r²SCAN": 535.93, "HSE06": 535.9, "PBEsol": 535.96}, "shifts": [{"from": "the substrate's own line", "eV": {"r²SCAN": 0.46, "HSE06": 0.53, "PBEsol": 0.35}, "initial-state_part_in_r²SCAN_eV": -0.22, "final-state_part_in_r²SCAN_eV": 0.68}], "in_r²SCAN": {"bader_charge_without_and_with_the_hole_e": [-1.46, -0.86], "correction_for_the_hole's_images_already_included_eV": 2.57}}], "agreement_of_the_functionals": {"shifts_whose_sign_they_agree_on": 10, "shifts_whose_sign_they_disagree_on": 0, "their_mean_span": "0.12 eV, or 9% of the shifts' mean size"}, "clean_face's_top_atoms'_binding_energies_in_r²SCAN_eV": ["O bonded to 3 Zn, 0.0 Å deep: 534.74", "Zn bonded to 3 O, 0.3 Å deep: 1026.92", "Zn bonded to 4 O, 0.8 Å deep: 1025.75", "O bonded to 4 Zn, 1.0 Å deep: 535.83"], "structure": {"about": "In Å, with z along the outward normal. The atoms with lines are numbered, and the rest of the species and the slab's nearest atoms follow.", "cell_ang": [[12.903, 0.0, 0.0], [0.0, 10.392, 0.0], [0.0, 0.0, 24.0]], "atoms": ["Si1 0.00 0.00 0.00", "Cl2 -3.74 2.70 0.64", "Si3 -3.09 -2.69 1.26", "Cl4 -5.23 -3.05 1.01", "Cl5 0.37 -1.59 1.26", "Cl6 -3.08 -0.87 2.19", "Zn7 -5.25 3.04 -1.14", "O8 1.04 -0.24 -1.24", "Zn9 -2.25 -3.02 -0.90", "O10 -1.47 0.07 -0.60", "Cl -2.57 -4.09 2.66", "Cl 0.60 1.77 0.94", "O -5.42 4.90 -1.32", "Zn -0.90 0.68 -2.35", "O -0.66 -2.81 -2.07", "O -3.78 -2.84 -2.16", "Zn 2.74 0.46 -2.07", "O -6.92 2.35 -2.03", "Zn 1.01 -2.23 -1.47", "O -3.68 2.37 -2.28", "O -2.20 -5.18 -1.29", "Zn -2.33 3.28 -1.11", "Zn -5.35 -2.18 -1.23", "Zn 1.02 3.16 -1.31", "Zn -3.91 -4.83 -2.18", "Zn -0.52 -4.85 -2.13", "Zn -4.04 0.52 -2.12", "O -0.68 2.57 -2.09", "O 2.63 -0.19 -3.94", "O 2.67 -2.80 -2.12", "O 2.63 2.40 -2.09", "O -0.62 -0.20 -3.98", "Zn -7.03 5.57 -2.01", "O 4.25 -0.21 -1.15", "Zn -3.80 3.04 -4.09", "Zn 5.90 0.37 -1.94"]}, "run_times": ["the ground state of a slab in VASP, in PBEsol and then r²SCAN and then HSE06, with its answer to a field (136 atoms): 3,938 s on 16 vCPUs (Intel Xeon).", "a core hole of a slab in VASP, in PBEsol and then r²SCAN and then HSE06, 10 runs (136 atoms): 2,266 to 3,860 s each on 16 vCPUs (AMD EPYC, Intel Xeon)."]}